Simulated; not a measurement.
{"formula": "HfIrAl", "space_group": "Pnma", "property": "electric field gradients and quadrupole couplings", "method": {"name": "r²SCAN", "program": "dft", "known_error": "These runs use's own PAW data, which differ from the ground state's."}, "notes": ["The gradients are for atoms at rest. Vzz is the tensor's principal value of largest size. A coupling is the size of eQVzz/h, for the isotope's tabulated quadrupole moment Q (Stone, IAEA, INDC(NDS)-0833, 2021).", "Spin–orbit coupling is left out, which can move the gradients at and beside Hf and Ir. In our tests it moved some heavy elements' by next to nothing, and Bi's in Bi₂Se₃ by over half."], "caution": "Some of these results are doubtful; see the notes after them.", "structure": {"cell": {"a": 6.33, "b": 4.271, "c": 7.554}, "sites": [["Hf", "4c", 0.026, 0.25, 0.1777], ["Ir", "4c", 0.249, 0.25, 0.8819], ["Al", "4c", 0.1422, 0.25, 0.5587]], "relaxed_in": "r²SCAN", "starting_structure": "a calculated one from the Open Quantum Materials Database"}, "values": {"sites": {"Hf": {"Vzz_1e21_V_per_m2": 12.6, "asymmetry": 0.01, "isotope": "177Hf", "quadrupole_coupling_size_MHz": 1030, "highest_NQR_line_MHz": 221}, "Ir": {"Vzz_1e21_V_per_m2": -28.9, "asymmetry": 0.99, "isotope": "191Ir", "quadrupole_coupling_size_MHz": 569, "highest_NQR_line_MHz": 328}, "Al": {"Vzz_1e21_V_per_m2": -1.54, "asymmetry": 0.52, "isotope": "27Al", "quadrupole_coupling_size_MHz": 5.47, "highest_NQR_line_MHz": 1.57}}}, "ground_state": {"method": "r²SCAN", "program": "dft", "energy_above_hull_meV_per_atom": 0, "magnetic_order": "none"}, "notes_on_the_results": {"notes": ["By Löwdin's projections in the DFT code, Ir's d orbitals hold 8.08 electrons, and dxy + dx²−y² − (dxz + dyz)/2 − dz² is 0.00, with z along the axis of Vzz. These counts move charge from anions to cations, so they compare only between sites with like neighbours, and to about 0.03 electron. A positive imbalance makes Vzz more positive, but uneven p orbitals, which aren't counted, often outweigh it.", "The gradient at Ir is less sure than the known error says.", "At Hf and Al, a coarser mesh of k-points may change the gradient by up to a quarter, or by 0.04 × 10²¹ V/m² where it is small.", "Where the asymmetry is near 1, Vzz's sign and axis say little."]}, "run_times": {"this_property": ["r²SCAN single point with electric field gradients (12 atoms, 924 k-points): 2.8 min on 4 vCPUs (Intel Xeon).", "r²SCAN single point with electric field gradients on a coarser k-mesh as a check (12 atoms, 420 k-points): 79 s on 4 vCPUs (Intel Xeon).", "r²SCAN single point (12 atoms, 420 k-points): 55 s on 4 vCPUs (AMD EPYC).", "Together these used 20 vCPU-minutes."]}}